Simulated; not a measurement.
{"formula": "RbVO(PO4)", "space_group": "P2_12_12_1", "property": "band gap and magnetic moments under pressure", "method": {"name": "r²SCAN+U (U = 1 eV on V), from cells of slightly less and more volume with the shape and atoms relaxed, at 0 K", "program": "dft", "known_error": "In our tests of r²SCAN on nine mostly stiff crystals without moments, the gap's dE/d ln V was on average 1.0 eV from the measured one and its dE/dP 7 meV per GPa, though a soft crystal's error per GPa can be many times that, and those tests say nothing of a magnet's slopes."}, "notes": ["The remaining notes are on the crystal's structure and ground state.", "A real form can lie above another if it is made at high pressure or temperature. DFT can also misrank two forms, as r²SCAN puts rutile above anatase, and hcp Co above bcc.", "r²SCAN+U can choose the wrong magnetic order, or give one to a crystal that really has none.", "A U can give moments to a compound with one d electron that really has none, as it does the metal SrVO₃, and VO₂, whose ions really pair."], "caution": "Some of these results are doubtful; see the notes after them.", "structure": {"cell": {"a": 7.622, "b": 7.925, "c": 8.335}, "sites": [["Rb", "4a", 0.1204, 0.045, 0.2725], ["V", "4a", 0.1119, 0.4625, 0.621], ["P", "4a", 0.1249, 0.3197, 0.9036], ["O", "4a", 0.0203, 0.93, 0.6752], ["O", "4a", 0.0619, 0.1405, 0.9352], ["O", "4a", 0.0682, 0.3318, 0.4811], ["O", "4a", 0.1886, 0.3933, 0.0639], ["O", "4a", 0.232, 0.669, 0.272]], "relaxed_in": "r²SCAN+U (U = 1 eV on V)", "starting_structure": "a measured one from the Crystallography Open Database"}, "values": {"gap_slope_with_pressure_meV_per_GPa": 7.5, "gap_slope_with_log_volume_eV": -0.28, "least_direct_gap_slope_with_log_volume_eV": -0.3, "log_moment_slope_with_log_volume": 0.07, "hydrostatic_bulk_modulus_GPa": 37.5}, "ground_state": {"method": "r²SCAN+U", "program": "dft", "energy_above_hull_meV_per_atom": 22, "band_gap_eV": 2.71, "magnetic_order": "ferromagnetic", "kind_of_order_is_decided_in_this_method": false}, "notes_on_the_results": {"notes": ["With 2% less and more volume (steps of 0.02 in ln V), and the shape and atoms relaxed, in the same magnetic order, the pressure changes by +0.80 and −0.70 GPa, which is a bulk modulus of 37.5 GPa. Each 1% of volume changes a by 0.34%, b by 0.45% and c by 0.21%.", "The r²SCAN+U gap changes by +6 meV when squeezed and by −5 meV when stretched, so dE/d ln V is −0.28 eV and dE/dP is 7.5 meV per GPa.", "The least direct gap changes by +6 meV when squeezed and by −6 meV when stretched, so its dE/d ln V is −0.30 eV and its dE/dP is 8.1 meV per GPa.", "The integral of the spin density's size, which is 0.17 μB per atom, changes by −0.15% when squeezed and by +0.13% when stretched, so d ln m/d ln V is 0.07. The net moment doesn't change.", "A slope of under 1 eV in the volume is within the method's error, so even its sign is unsure.", "The remaining notes are on the crystal's structure and ground state.", "The crystal lies 22 meV per atom above another structure of this formula, one built by analogy with a form of RbTiPO₅, in space group Pna2_1.", "The magnetic order is undecided, since the lowest states are too close to rank with confidence.", "The gap depends on the order: in r²SCAN+U and on the same k-points, another state, with opposed spins and no net moment, has a gap that is 0.08 eV wider."]}, "run_times": {"this_property": ["r²SCAN+U relaxation in a fixed cell, 8 runs (32 atoms, 96 k-points, spin-polarised): from 67 s (2 steps) to 2.4 min (6 steps) on 16 vCPUs (AMD EPYC), summing to 14 min.", "r²SCAN+U single point with band energies, 3 runs (32 atoms, 96 k-points, bands at 35 k-points, spin-polarised): 58 to 69 s each on 16 vCPUs (AMD EPYC), summing to 3.1 min.", "Together these used 4.5 vCPU-hours."]}}